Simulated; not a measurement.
{"formula": "Ce2BiN", "space_group": "P4/nmm", "property": "plasma frequency and Fermi velocity", "method": {"name": "r²SCAN+rVV10", "program": "The DFT code and BoltzTraP2 26.3.1", "known_error": "In our tests on 28 metals, its plasma frequencies missed the measured ones by 13% in the median and were mostly too high, most of all in the magnets Fe and FeSn, at 1.7 and 2.6 times the measured."}, "notes": ["BoltzTraP2 interpolated the bands from 714 irreducible k-points. The sums over the Fermi surface are at 300 K, without spin–orbit coupling. The plasma frequency is Drude's, unscreened. All electrons are taken to have one mean free path λ, which isn't calculated. Correlations that make electrons heavier are left out.", "These are the figures of the magnetic order that is given, and can change much with that order.", "Where Ce's 4f states lie at the Fermi level, their correlation can make the real velocity and plasma frequency far lower.", "The remaining notes are on the crystal's structure and ground state.", "r²SCAN leaves the 4f electron of trivalent Ce at the Fermi level, which can make an insulator a metal. A partly filled 4f shell has several states in r²SCAN, and a calculation can end in one that is up to 0.1 eV per atom above the lowest.", "r²SCAN+rVV10 can give a metal moments that are too large, or that the real one lacks, and can choose the wrong order."], "caution": "The crystal's structure or ground state is in some doubt; see the notes after the results.", "structure": {"origin_choice": 2, "cell": {"a": 4.709, "c": 9.324}, "sites": [["Ce", "2a", 0.75, 0.25, 0], ["Ce", "2c", 0.25, 0.25, 0.3276], ["Bi", "2c", 0.25, 0.25, 0.6997], ["N", "2c", 0.25, 0.25, 0.0876]], "relaxed_in": "r²SCAN+rVV10", "starting_structure": "a calculated one from the Materials Project"}, "values": {"plasma_frequency_eV": 1.25, "rms_fermi_velocity_1e5_m_per_s": 1.67, "resistivity_times_mean_free_path_1e-16_ohm_m2": 82.0, "lowest_plasma_frequency_eV": 0.43, "highest_plasma_frequency_eV": 1.5, "resistivity_times_mean_free_path_along_best_axis_1e-16_ohm_m2": 58.4, "resistivity_times_mean_free_path_along_worst_axis_1e-16_ohm_m2": 425, "spin_polarisation_of_current_percent": -15}, "ground_state": {"method": "r²SCAN+rVV10", "program": "dft", "energy_above_hull_meV_per_atom": 0, "magnetic_order": "ferromagnetic", "kind_of_order_is_decided_in_this_method": false}, "notes_on_the_results": {"notes": ["The plasma frequency is 1.50 eV in the ab plane and 0.43 along c, with a root mean square of 1.25.", "The resistivity times λ is 58.4 × 10⁻¹⁶ Ω m² in the ab plane and 425 along c, with a harmonic mean of 82.0.", "The mean plasma frequency is 0.81 eV for the majority spin and 0.94 eV for the minority spin, which add in squares. In these sums the two spins have 0.51 and 0.04 states per eV and atom, with root-mean-square velocities of 1.14 and 4.50 × 10⁵ m/s. With one relaxation time, the current's spin polarisation is 15%, in favour of the minority spin.", "The remaining notes are on the crystal's structure and ground state.", "The magnetic order is undecided, since the lowest states are too close to rank with confidence.", "A distortion to a lower symmetry shifts atoms by up to 0.02 Å, which is averaged out in the structure that is given."]}, "run_times": {"this_property": ["r²SCAN+rVV10 single point with band energies, 5 runs (8 atoms, 448 k-points, spin-polarised): from 1.7 min (bands at 320 k-points) to 2.5 min (bands at 714 k-points) on 16 vCPUs (AMD EPYC), summing to 10 min.", "BoltzTraP2, band interpolation and Boltzmann transport, 3 runs (8 atoms, 10 bands): from 5 s (112 irreducible k-points) to 9 s (714 irreducible k-points) on 4 vCPUs (Intel Xeon), summing to 21 s.", "Together these used 2.8 vCPU-hours."]}}